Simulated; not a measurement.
{"material": "PbTiO₃/KNbO₃ on PbTiO₃(001)", "family": "junctions of perovskite oxides", "design": {"substrate": "PbTiO3", "face": "001", "first": "PbTiO3", "second": "KNbO3"}, "junction": "PbTiO₃/KNbO₃ on PbTiO₃(001)", "structure": "perovskite", "substrate": "PbTiO₃", "face": "(001)", "method": {"program": "dft", "version": "0.2.0 for most permittivities and relaxations of superlattices", "settings": "PAW at 520 eV. Each layer is relaxed in r²SCAN as a strained bulk crystal. Its band edges are those of a dielectric-dependent hybrid, which is PBE0 with its share of exact exchange set once to the inverse of the layer's electronic permittivity in r²SCAN. r²SCAN adds the shifts from a finer k-mesh and from spin–orbit coupling. The potentials at the atoms of an r²SCAN superlattice line up the two layers, whose middles are held while the interfaces relax, and the barriers are the mean of its two interfaces'."}, "check_against_measurements": {"summary": "The barrier for holes was compared with five measured junctions (Schafranek et al., 2011; Treske et al., 2015; Baniecki et al., 2017; Kim et al., 2019; Hoffmann et al., 2026), which are too few for a verdict. Two of the five are photoemission values that their authors think 0.3 and 0.4 eV too small, and two more junctions were left out since laboratories disagree. Its mean error was 0.58 eV in a value, more than the measured values' mean size of 0.34 eV, and 0.43 eV in a change between two junctions, which beats predicting no change (0.73 eV) only through one of the five. Two barriers calculated as 1.1 eV were measured as 0.16 and 0.30 eV, and one calculated as −0.54 eV as 0.15 eV. HSE06, which hadn't been chosen beforehand, did better on the same five, with 0.37 eV in a value and 0.16 eV in a change. The barrier for electrons did worse than predicting no change, with a mean error of 1.2 eV on six junctions, whose values were derived from valence offsets and gaps, or from tunnelling fits that their authors call underestimates (Kim et al., 2017 and 2019; Cho et al., 2021). Alloys and the gaps are unchecked.", "properties": {"barrier for holes": {"bar": "missed, with too few cases, an error in a change of 0.43 eV, against a bar of 0.35 and 0.73 for predicting no change, and an error in a value of 0.58 eV, against a bar of 0.17", "least_change_taken_as_resolved": "0.75 eV"}}, "failed": {"barrier for electrons": "an error in a change of 0.83 eV, against a bar of 0.13 and 0.27 for predicting no change"}}, "warnings": "An alloy is one small ordered cell, the interfaces are undoped, and the atoms don't vibrate. Whether a layer could be grown, or would relax its strain, separate or take another structure, is untested. Each bulk layer keeps a centre of inversion, so a ferroelectric is calculated unpolarised. The superlattice's free planes can polarise. In five junctions with a titanate, barring their moves in the plane changed the r²SCAN line-up by up to 0.05 eV. Relaxed in the DFT code's r²SCAN, eleven alloys' lattice constants lay from 0.1% below to 0.8% above the interpolated ones, so an alloy's strains can be out by that much. Two B cations in equal amounts are in rock-salt order, whose gap may be far from a random alloy's. The layers share an AO plane at one interface and a BO₂ plane at the other, and the barriers are the mean of the two. Those planes leave no charge even where the cations' valences differ, so any electron gas is left out.", "definitions": "The barrier for electrons is the second layer's conduction edge less the first's, and that for holes is the first's valence edge less the second's. Of the four methods, the last is the result, and the only one that the check against measurements speaks of. The substrate only sets the lattice in the plane. Strain is positive under tension, against a lattice that in an alloy is interpolated linearly between calculated ones.", "barriers_from_the_first_layer_into_the_second_eV": {"r²SCAN": {"electrons": -0.514, "holes": 0.631}, "HSE06": {"electrons": -0.745, "holes": 0.94}, "dielectric-dependent hybrid": {"electrons": -0.535, "holes": 1.037}, "that hybrid with spin–orbit coupling": {"electrons": -0.535, "holes": 1.025}}, "calculated_alignment": "staggered (type II)", "layers": [{"material": "PbTiO₃", "is_an_ordered_model_of_an_alloy": false, "strains_along_the_cell_vectors_in_the_plane_percent": [0.0, 0.0], "principal_strains_in_the_plane_percent": [-0.0, -0.0], "strain_along_the_growth_percent": -0.04, "mean_bonds_A": {"Ti–O": 1.969}, "mean_B_O_B_angles_degrees": {"in the plane": 175.1, "across the plane": 173.2}, "electronic_permittivity_r2scan": 7.59, "share_of_exact_exchange": 0.132, "orbitals_of_the_edges_r2scan": {"valence": {"O 2p": 0.735, "Pb 6s": 0.264}, "conduction": {"Ti 3d": 0.999}}, "gap_eV": {"r²SCAN": 1.869, "HSE06": 2.681, "dielectric-dependent hybrid": 2.5, "that hybrid with spin–orbit coupling": 2.467}, "structure_before_relaxing_A": {"symbols": ["O", "O", "O", "O", "O", "O", "O", "O", "O", "O", "O", "O", "Ti", "Ti", "Ti", "Ti", "Pb", "Pb", "Pb", "Pb"], "cell": [[5.564, 0.0, 0.0], [0.0, 5.564, 0.0], [0.0, 0.0, 7.869]], "positions": [[1.2519, 1.5301, -0.196717], [4.0339, 1.2519, 0.196717], [1.5301, 4.3121, -0.196717], [4.3121, 4.0339, 0.196717], [0.278211, 0.0, 1.96725], [2.503789, 2.782, 1.96725], [1.2519, 1.5301, 4.131217], [4.0339, 1.2519, 3.737783], [1.5301, 4.3121, 4.131217], [4.3121, 4.0339, 3.737783], [-0.278211, 0.0, 5.90175], [3.060211, 2.782, 5.90175], [0.0, 0.0, 0.0], [2.782, 2.782, 0.0], [0.0, 0.0, 3.9345], [2.782, 2.782, 3.9345], [2.782, 0.0, 1.96725], [0.0, 2.782, 1.96725], [2.782, 0.0, 5.90175], [0.0, 2.782, 5.90175]]}, "structure_after_relaxing_A": {"symbols": ["O", "O", "O", "O", "O", "O", "O", "O", "O", "O", "O", "O", "Ti", "Ti", "Ti", "Ti", "Pb", "Pb", "Pb", "Pb"], "cell": [[5.564, 0.0, 0.0], [0.0, 5.564, 0.0], [0.0, 0.0, 7.865504]], "positions": [[1.386644, 1.395378, 7.780727], [4.168644, 1.386622, 0.084777], [1.395356, 4.177378, 7.780727], [4.177356, 4.168622, 0.084777], [0.11745, 0.000307, 1.966376], [2.66455, 2.782307, 1.966376], [1.386644, 1.395378, 4.017528], [4.168644, 1.386622, 3.847975], [1.395356, 4.177378, 4.017528], [4.177356, 4.168622, 3.847975], [5.44655, -0.000307, 5.899128], [2.89945, 2.781693, 5.899128], [-0.0, 0.0, 0.0], [2.782, 2.782, 0.0], [-0.0, 0.0, 3.932752], [2.782, 2.782, 3.932752], [2.786169, -0.000458, 1.966376], [-0.004169, 2.781542, 1.966376], [2.777831, 0.000458, 5.899128], [0.004169, 2.782458, 5.899128]]}}, {"material": "KNbO₃", "is_an_ordered_model_of_an_alloy": false, "strains_along_the_cell_vectors_in_the_plane_percent": [-1.56, -1.56], "principal_strains_in_the_plane_percent": [-1.56, -1.56], "strain_along_the_growth_percent": 0.61, "mean_bonds_A": {"Nb–O": 1.982}, "mean_B_O_B_angles_degrees": {"in the plane": 179.9, "across the plane": 180.0}, "electronic_permittivity_r2scan": 5.66, "share_of_exact_exchange": 0.177, "orbitals_of_the_edges_r2scan": {"valence": {"O 2p": 1.0}, "conduction": {"Nb 4d": 1.0}}, "gap_eV": {"r²SCAN": 1.987, "HSE06": 2.875, "dielectric-dependent hybrid": 3.002, "that hybrid with spin–orbit coupling": 2.958}, "structure_before_relaxing_A": {"symbols": ["O", "O", "O", "O", "O", "O", "O", "O", "O", "O", "O", "O", "Nb", "Nb", "Nb", "Nb", "K", "K", "K", "K"], "cell": [[5.564, 0.0, 0.0], [0.0, 5.564, 0.0], [0.0, 0.0, 8.067603]], "positions": [[1.2519, 1.5301, -0.201719], [4.0339, 1.2519, 0.201719], [1.5301, 4.3121, -0.201719], [4.3121, 4.0339, 0.201719], [0.27816, 0.0, 2.016901], [2.50384, 2.782, 2.016901], [1.2519, 1.5301, 4.23552], [4.0339, 1.2519, 3.832083], [1.5301, 4.3121, 4.23552], [4.3121, 4.0339, 3.832083], [-0.27816, 0.0, 6.050702], [3.06016, 2.782, 6.050702], [0.0, 0.0, 0.0], [2.782, 2.782, 0.0], [0.0, 0.0, 4.033801], [2.782, 2.782, 4.033801], [2.782, 0.0, 2.016901], [0.0, 2.782, 2.016901], [2.782, 0.0, 6.050702], [0.0, 2.782, 6.050702]]}, "structure_after_relaxing_A": {"symbols": ["O", "O", "O", "O", "O", "O", "O", "O", "O", "O", "O", "O", "Nb", "Nb", "Nb", "Nb", "K", "K", "K", "K"], "cell": [[5.564, 0.0, 0.0], [0.0, 5.564, 0.0], [0.0, 0.0, 8.040799]], "positions": [[1.389598, 1.392387, 8.040045], [4.171598, 1.389613, 0.000753], [1.392402, 4.174387, 8.040045], [4.174402, 4.171613, 0.000753], [0.000796, 0.0001, 2.0102], [2.781204, 2.7821, 2.0102], [1.389598, 1.392387, 4.021153], [4.171598, 1.389613, 4.019646], [1.392402, 4.174387, 4.021153], [4.174402, 4.171613, 4.019646], [5.563204, -0.0001, 6.030599], [2.782796, 2.7819, 6.030599], [-0.0, -0.0, 0.0], [2.782, 2.782, 0.0], [-0.0, -0.0, 4.020399], [2.782, 2.782, 4.020399], [2.781957, -0.0001, 2.0102], [4.3e-05, 2.7819, 2.0102], [2.782043, 0.0001, 6.030599], [-4.3e-05, 2.7821, 6.030599]]}}], "superlattice": {"thicknesses_A": {"KNbO₃": 22.1, "PbTiO₃": 25.6}, "atoms_held": [1, 3, 6, 8, 11, 14, 17, 20, 23, 26, 29, 31, 34, 36, 39, 42, 45, 48, 51, 53, 56, 59, 63, 66, 70, 73, 76, 79, 82, 85, 89, 92, 95, 98, 102, 105, 108, 111, 115, 118], "structure_before_relaxing_A": {"symbols": ["O", "O", "O", "O", "O", "O", "O", "O", "O", "O", "O", "O", "O", "O", "O", "O", "O", "O", "O", "O", "O", "O", "O", "O", "O", "O", "O", "O", "O", "O", "O", "O", "O", "Nb", "Nb", "Nb", "Nb", "Nb", "Nb", "Nb", "Nb", "Nb", "Nb", "Nb", "K", "K", "K", "K", "K", "K", "K", "K", "K", "K", "K", "O", "O", "O", "O", "O", "O", "O", "O", "O", "O", "O", "O", "O", "O", "O", "O", "O", "O", "O", "O", "O", "O", "O", "O", "O", "O", "O", "O", "O", "O", "O", "O", "O", "O", "O", "O", "O", "O", "O", "Ti", "Ti", "Ti", "Ti", "Ti", "Ti", "Ti", "Ti", "Ti", "Ti", "Ti", "Ti", "Ti", "Pb", "Pb", "Pb", "Pb", "Pb", "Pb", "Pb", "Pb", "Pb", "Pb", "Pb", "Pb", "Pb"], "cell": [[5.564, 0.0, 0.0], [0.0, 5.564, 0.0], [0.0, 0.0, 47.675085]], "positions": [[1.389598, 1.392387, 47.674331], [1.389598, 1.392387, 8.040045], [1.389598, 1.392387, 16.080844], [4.171598, 1.389613, 8.041552], [4.171598, 1.389613, 16.082351], [1.392402, 4.174387, 47.674331], [1.392402, 4.174387, 8.040045], [1.392402, 4.174387, 16.080844], [4.174402, 4.171613, 8.041552], [4.174402, 4.171613, 16.082351], [0.000796, 0.0001, 2.0102], [0.000796, 0.0001, 10.050999], [0.000796, 0.0001, 18.091798], [2.781204, 2.7821, 2.0102], [2.781204, 2.7821, 10.050999], [2.781204, 2.7821, 18.091798], [1.389598, 1.392387, 4.021153], [1.389598, 1.392387, 12.061952], [1.389598, 1.392387, 20.102751], [4.171598, 1.389613, 4.019646], [4.171598, 1.389613, 12.060445], [4.171598, 1.389613, 20.101244], [1.392402, 4.174387, 4.021153], [1.392402, 4.174387, 12.061952], [1.392402, 4.174387, 20.102751], [4.174402, 4.171613, 4.019646], [4.174402, 4.171613, 12.060445], [4.174402, 4.171613, 20.101244], [5.563204, 5.5639, 6.030599], [5.563204, 5.5639, 14.071398], [2.782796, 2.7819, 6.030599], [2.782796, 2.7819, 14.071398], [2.782796, 2.7819, 22.112197], [0.0, 0.0, 0.0], [0.0, 0.0, 8.040799], [0.0, 0.0, 16.081598], [2.782, 2.782, 8.040799], [2.782, 2.782, 16.081598], [0.0, 0.0, 4.020399], [0.0, 0.0, 12.061198], [0.0, 0.0, 20.101997], [2.782, 2.782, 4.020399], [2.782, 2.782, 12.061198], [2.782, 2.782, 20.101997], [2.781957, 5.5639, 2.0102], [2.781957, 5.5639, 10.050999], [2.781957, 5.5639, 18.091798], [4.3e-05, 2.7819, 2.0102], [4.3e-05, 2.7819, 10.050999], [4.3e-05, 2.7819, 18.091798], [2.782043, 0.0001, 6.030599], [2.782043, 0.0001, 14.071398], [5.563957, 2.7821, 6.030599], [5.563957, 2.7821, 14.071398], [5.563957, 2.7821, 22.112197], [1.386644, 1.395378, 23.993796], [1.386644, 1.395378, 31.8593], [1.386644, 1.395378, 39.724804], [4.168644, 1.386622, 24.16335], [4.168644, 1.386622, 32.028854], [4.168644, 1.386622, 39.894358], [4.168644, 1.386622, 0.084777], [1.395356, 4.177378, 23.993796], [1.395356, 4.177378, 31.8593], [1.395356, 4.177378, 39.724804], [4.177356, 4.168622, 24.16335], [4.177356, 4.168622, 32.028854], [4.177356, 4.168622, 39.894358], [4.177356, 4.168622, 0.084777], [0.11745, 0.000307, 26.044949], [0.11745, 0.000307, 33.910453], [0.11745, 0.000307, 41.775957], [2.66455, 2.782307, 26.044949], [2.66455, 2.782307, 33.910453], [2.66455, 2.782307, 41.775957], [1.386644, 1.395378, 28.096101], [1.386644, 1.395378, 35.961605], [1.386644, 1.395378, 43.827109], [4.168644, 1.386622, 27.926548], [4.168644, 1.386622, 35.792052], [4.168644, 1.386622, 43.657556], [1.395356, 4.177378, 28.096101], [1.395356, 4.177378, 35.961605], [1.395356, 4.177378, 43.827109], [4.177356, 4.168622, 27.926548], [4.177356, 4.168622, 35.792052], [4.177356, 4.168622, 43.657556], [5.44655, 5.563693, 22.112197], [5.44655, 5.563693, 29.977701], [5.44655, 5.563693, 37.843205], [5.44655, 5.563693, 45.708709], [2.89945, 2.781693, 29.977701], [2.89945, 2.781693, 37.843205], [2.89945, 2.781693, 45.708709], [0.0, 0.0, 24.078573], [0.0, 0.0, 31.944077], [0.0, 0.0, 39.809581], [2.782, 2.782, 24.078573], [2.782, 2.782, 31.944077], [2.782, 2.782, 39.809581], [2.782, 2.782, 0.0], [0.0, 0.0, 28.011325], [0.0, 0.0, 35.876829], [0.0, 0.0, 43.742333], [2.782, 2.782, 28.011325], [2.782, 2.782, 35.876829], [2.782, 2.782, 43.742333], [2.786169, 5.563542, 26.044949], [2.786169, 5.563542, 33.910453], [2.786169, 5.563542, 41.775957], [5.559831, 2.781542, 26.044949], [5.559831, 2.781542, 33.910453], [5.559831, 2.781542, 41.775957], [2.777831, 0.000458, 22.112197], [2.777831, 0.000458, 29.977701], [2.777831, 0.000458, 37.843205], [2.777831, 0.000458, 45.708709], [0.004169, 2.782458, 29.977701], [0.004169, 2.782458, 37.843205], [0.004169, 2.782458, 45.708709]]}, "structure_after_relaxing_A": {"symbols": ["O", "O", "O", "O", "O", "O", "O", "O", "O", "O", "O", "O", "O", "O", "O", "O", "O", "O", "O", "O", "O", "O", "O", "O", "O", "O", "O", "O", "O", "O", "O", "O", "O", "Nb", "Nb", "Nb", "Nb", "Nb", "Nb", "Nb", "Nb", "Nb", "Nb", "Nb", "K", "K", "K", "K", "K", "K", "K", "K", "K", "K", "K", "O", "O", "O", "O", "O", "O", "O", "O", "O", "O", "O", "O", "O", "O", "O", "O", "O", "O", "O", "O", "O", "O", "O", "O", "O", "O", "O", "O", "O", "O", "O", "O", "O", "O", "O", "O", "O", "O", "O", "Ti", "Ti", "Ti", "Ti", "Ti", "Ti", "Ti", "Ti", "Ti", "Ti", "Ti", "Ti", "Ti", "Pb", "Pb", "Pb", "Pb", "Pb", "Pb", "Pb", "Pb", "Pb", "Pb", "Pb", "Pb", "Pb"], "cell": [[5.564, 0.0, 0.0], [0.0, 5.564, 0.0], [0.0, 0.0, 47.675085]], "positions": [[1.406077, 1.398284, 47.621279], [1.389598, 1.392387, 8.040045], [1.391005, 1.391048, 16.077635], [4.171598, 1.389613, 8.041552], [4.173184, 1.391159, 16.081799], [1.397812, 4.163756, 47.621148], [1.392402, 4.174387, 8.040045], [1.391104, 4.172895, 16.077723], [4.174402, 4.171613, 8.041552], [4.173206, 4.172661, 16.081835], [0.015368, 0.00223, 2.012461], [0.000796, 0.0001, 10.050999], [0.005588, -7.7e-05, 18.087556], [2.769008, 2.784168, 2.016834], [2.781204, 2.7821, 10.050999], [2.77585, 2.781798, 18.088096], [1.388401, 1.389905, 4.025521], [1.389598, 1.392387, 12.061952], [1.393334, 1.388096, 20.109239], [4.175928, 1.389619, 4.015187], [4.171598, 1.389613, 12.060445], [4.166673, 1.384995, 20.089951], [1.388583, 4.177447, 4.025514], [1.392402, 4.174387, 12.061952], [1.39606, 4.178496, 20.10915], [4.176192, 4.177283, 4.015217], [4.174402, 4.171613, 12.060445], [4.169744, 4.175813, 20.089621], [5.56122, 5.564945, 6.029589], [5.563204, 5.5639, 14.071398], [2.784723, 2.782894, 6.033528], [2.782796, 2.7819, 14.071398], [2.802029, 2.782395, 22.088931], [-0.005938, 0.003744, 0.070296], [0.0, 0.0, 8.040799], [0.00021, -3e-05, 16.083451], [2.782, 2.782, 8.040799], [2.781473, 2.781966, 16.082547], [0.000781, 0.001766, 4.0595], [0.0, 0.0, 12.061198], [0.002901, -4.3e-05, 20.105121], [2.781258, 2.783755, 3.992794], [2.782, 2.782, 12.061198], [2.787358, 2.782067, 20.103956], [2.781934, 5.566638, 1.998024], [2.781957, 5.5639, 10.050999], [2.782544, 5.563993, 18.08585], [7.6e-05, 2.784799, 1.998045], [4.3e-05, 2.7819, 10.050999], [0.000499, 2.7819, 18.087385], [2.782273, 0.000733, 6.032593], [2.782043, 0.0001, 14.071398], [5.56398, 2.782803, 6.03258], [5.563957, 2.7821, 14.071398], [5.565036, 2.782225, 22.152908], [1.415891, 1.368023, 24.061841], [1.386644, 1.395378, 31.8593], [1.432989, 1.346302, 39.732593], [4.154731, 1.371638, 24.121212], [4.168644, 1.386622, 32.028854], [4.218615, 1.43339, 39.878462], [4.170617, 1.408654, -0.005947], [1.415532, 4.196449, 24.062045], [1.395356, 4.177378, 31.8593], [1.345676, 4.131481, 39.732755], [4.154177, 4.193725, 24.121219], [4.177356, 4.168622, 32.028854], [4.131062, 4.219204, 39.878419], [4.161172, 4.171081, -0.005988], [0.062222, 0.000667, 26.046271], [0.11745, 0.000307, 33.910453], [0.08825, 0.001724, 41.771337], [2.716232, 2.782322, 26.046372], [2.66455, 2.782307, 33.910453], [2.692647, 2.783225, 41.76443], [1.38879, 1.393775, 28.075276], [1.386644, 1.395378, 35.961605], [1.337373, 1.446327, 43.784807], [4.175617, 1.393616, 27.952747], [4.168644, 1.386622, 35.792052], [4.122712, 1.340276, 43.684832], [1.39053, 4.172683, 28.075268], [1.395356, 4.177378, 35.961605], [1.445137, 4.231005, 43.784562], [4.17714, 4.169584, 27.952672], [4.177356, 4.168622, 35.792052], [4.22812, 4.123907, 43.68478], [5.538149, 5.564225, 22.088702], [5.461673, 5.564085, 29.978299], [5.44655, 5.563693, 37.843205], [5.512289, 5.565958, 45.694042], [2.883607, 2.78204, 29.978207], [2.89945, 2.781693, 37.843205], [2.839005, 2.784097, 45.696729], [0.009809, 0.000432, 24.091505], [0.0, 0.0, 31.944077], [-0.003224, 0.000881, 39.796227], [2.777793, 2.782478, 24.090404], [2.782, 2.782, 31.944077], [2.787007, 2.782952, 39.822489], [2.78396, 2.785811, 0.069291], [-0.003786, 0.00032, 28.017965], [0.0, 0.0, 35.876829], [0.00216, 0.003539, 43.713906], [2.788686, 2.782318, 28.017416], [2.782, 2.782, 35.876829], [2.777797, 2.785689, 43.772142], [2.786032, 5.564224, 26.054225], [2.786169, 5.563542, 33.910453], [2.783245, 5.56643, 41.76627], [5.562715, 2.782029, 26.03891], [5.559831, 2.781542, 33.910453], [5.569797, 2.784028, 41.766101], [2.790436, 0.000524, 22.309315], [2.775031, 0.000499, 29.983802], [2.777831, 0.000458, 37.843205], [2.778757, 0.005819, 45.679384], [0.007535, 2.782475, 29.974843], [0.004169, 2.782458, 37.843205], [-0.007498, 2.787706, 45.679271]]}}, "run_times": ["r²SCAN relaxation of a strained layer in the DFT code, 4 runs (20 atoms): 25 to 46 s each on 16 vCPUs (AMD EPYC).", "r²SCAN bands and permittivity of a strained layer in the DFT code, 2 runs (20 atoms): 102 to 181 s each on 16 vCPUs (AMD EPYC, Intel Xeon).", "r²SCAN, HSE06, dielectric-dependent hybrid and spin–orbit levels of a strained layer in the DFT code, 2 runs (20 atoms): 77 to 115 s each on 16 vCPUs (AMD EPYC).", "r²SCAN relaxation of the superlattice (120 atoms): 371 s on 16 vCPUs (AMD EPYC)."]}